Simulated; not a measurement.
{"formula": "Mg6PtAg3", "space_group": "P2_1/m", "property": "orbital make-up of the electronic states", "method": {"name": "r²SCAN, with Löwdin's projections of the states", "program": "our DFT code", "known_error": "In our tests on 61 crystals, our DFT code and VASP agreed within 0.05 eV on a centre and 1 point on a share nine times in ten, but another choice of orbitals often changes a share by 10 to 60% of itself, and typically moves a centre by 0.1 eV, or by 0.3 for an early metal's d and 0.7 for a metal's p."}, "notes": ["Our DFT code projects the states on free atoms' orbitals, made orthogonal by Löwdin's method, and our own script averages over energy, so counts and shares are approximate.", "A shell's centre is the mean energy of the middle 80% of its filled states, over all its element's atoms, and its marks are the means around their 10% and 90% points. Its count includes its share of the bonds, so a formally empty shell has one too.", "Energies are from the Fermi level, and states are counted down to −12 eV. A shell may have gaps between its marks, so its centre is a mean and needn't be a level. Weight in a distant band can pull a mark far out, and the centre too.", "Densities of states are of both spins, and are converged to about 5%, except beside narrow peaks and in dips. Those at the Fermi level are averaged over about 0.1 eV, so beside a steep edge they take in its tail.", "These states are calculated without spin–orbit coupling, which would split Pt 5d."], "caution": "Some of these results are doubtful; see the notes after them.", "structure": {"cell": {"a": 8.21, "b": 4.588, "c": 9.875, "beta": 104.03}, "sites": [["Mg", "2e", 0.0398, 0.25, 0.4023], ["Mg", "2e", 0.2735, 0.25, 0.9944], ["Mg", "2e", 0.3535, 0.25, 0.2946], ["Mg", "2e", 0.4344, 0.25, 0.6049], ["Mg", "2e", 0.6428, 0.25, 0.1768], ["Mg", "2e", 0.8589, 0.25, 0.8128], ["Pt", "2e", 0.56, 0.25, 0.8803], ["Ag", "2e", 0.1466, 0.25, 0.7033], ["Ag", "2e", 0.743, 0.25, 0.5065], ["Ag", "2e", 0.9551, 0.25, 0.1039]], "relaxed_in": "r²SCAN", "starting_structure": "a calculated one from the Alexandria database"}, "values": {"filled_shells": {"Pt 5d": {"electrons_per_atom": 9.5, "centre_eV": -3.29, "lower_mark_eV": -4.3, "upper_mark_eV": -2.2}, "Ag 4d": {"electrons_per_atom": 9.9, "centre_eV": -5.4, "lower_mark_eV": -6.0, "upper_mark_eV": -4.7}}, "states_at_the_fermi_level_per_eV_per_atom": 0.27, "mean_states_per_eV_per_atom_in_ranges_from_the_fermi_level": {"−1.5 to 0 eV": 0.31, "−0.3 to 0 eV": 0.3, "0 to 0.3 eV": 0.27, "0 to 1.5 eV": 0.26}, "shares_at_the_fermi_level_percent": {"Pt 5d": 6, "Ag 4d": 3, "the rest": 92}, "states_at_the_fermi_level_per_eV_per_atom_of_its_element": {"Pt 5d": 0.16, "Ag 4d": 0.023}}, "ground_state": {"method": "r²SCAN", "program": "our DFT code", "energy_above_hull_meV_per_atom": 47, "magnetic_order": "none"}, "notes_on_the_results": {"notes": ["Within 1.5 eV of the Fermi level the density of states, per eV and atom and averaged over about 0.1 eV, is highest (0.33) at −0.95 eV. Within 1.5 eV of the Fermi level it is lowest (0.24) at +1.45 eV.", "The rest of the states lies in shells that aren't named, such as most elements' outer s, or in no orbital, as between the atoms. At the Fermi level it is so large that the named shells are a poor description. Most metals' empty p shells aren't projected on, so their neighbours' counts and shares take in part of that weight."]}, "run_times": {"this_property": ["Our DFT code, r²SCAN single point with density of states (20 atoms, 160 k-points, 882-point k-mesh for the density of states): 1.7 min on 16 vCPUs (Intel Xeon)."]}}